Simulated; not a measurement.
{"material": "amorphous ZrO₂", "defect": "Nb in place of Zr", "method": "These results are calculated by density functional theory, in the hybrid HSE06 unless a key names another functional. The film is modelled by 6 periodic cells, with no surface, which were chosen from 12 for a low energy and a wide gap. First the learned potential PET-MAD-S 1.6 quenched them from the melt at about 70 K/ps, with springs to keep hot anions from pairing. r²SCAN then aged each by keeping whichever of over 100 local disturbances lowered it, and r²SCAN+rVV10 relaxed it to zero stress. Plain r²SCAN then relaxed its atoms once more. Each site is a random Zr atom of a cell. The film only relaxes about the defect, and isn't melted or annealed with it, so an impurity that was there during growth may be bonded otherwise. Our plane-wave PAW DFT code relaxed each charge at fixed volume and spin, first in r²SCAN (500 eV) from distorted starts and from the neighbouring charges' structures, and then in HSE06 (450 eV) from the best of those, at Γ. Spin–orbit coupling and zero-point motion are left out. Charged cells have Kumagai and Oba's correction, and vertical levels that of Gake et al., both in our own code, with the film's dielectric constants from perturbation theory in r²SCAN, at Γ in one to three of its cells.", "known_error": "In our tests, mostly on vacancies, H and main-group guests in oxides and nitrides, a site's thermodynamic level in HSE06 moved by 0.05 eV in VASP at the same structures (root mean square), by 0.2 in a cell four times as large, and by 0.2 with 60% more starts, which moved a mean of six sites by 0.1. Most hardly moved, and a few by 1 eV or more. Those starts moved HSE06's vertical levels by 0.4 eV, and formation energies in both HSE06 and r²SCAN by 0.2, apart from two sites in Si₃N₄. Where we compared them, HSE06's gaps of such cells lay from about 1.5 eV under measured ones (SiO₂ and AlN) to about 1 over (Nb₂O₅), so whether a level near an edge is in a real film's gap isn't settled.", "check_against_measurements": "In HSE06, eleven vertical levels in amorphous oxides were 0.9 eV from measured absorption, photoemission and detrapping energies (root mean square), which misses our bar of 0.6, though an absorption also has the attraction that these leave out. The error in a change was 1.2 eV, against 2.1 for predicting none. HSE06's thermodynamic levels in two silicate glasses failed against redox potentials in melts: under 80% of pairs were in order, and changes were worse than predicting none. A melt compensates each charge and these cells don't, and the errors follow the defect's charge, by about 1 eV for each unit.", "definitions": "A level is the Fermi level at which two relaxed charges are equal in energy, whatever barrier lies between them. A vertical level keeps the atoms of its first charge, and has no attraction between electron and hole. Each method's edges are its own highest filled and lowest empty levels of the same cell with nothing added. They can be tail states, and they and the film's own traps can lie on the miscoordinated atoms that a fast quench leaves. U is the level at which a charge gains an electron less that at which it loses one. It is given only at sites where every carrier is on or beside the defect, and the spin on the Nb changes in both steps with no bond between anions made or broken, so its mean needn't be the difference of the mean levels. A carrier counts as spread if under about half of it lies in a sphere of 15 atoms' volume. So small a cell can't hold a shallow, hydrogen-like state. A state with no unpaired electron is spin-restricted. Each method has its own state of each charge, which is the lowest that it found, except that one with a spread carrier has to be 0.7 eV lower to count, and one with a carrier trapped elsewhere 0.5 eV. Charges that weren't tried can be lower, as the film itself can trap further carriers. A bond is any contact within 0.45 Å of the covalent radii's sum that no third atom bridges at over 80°. Formation energies have the Fermi level at the method's own valence edge, and exchange atoms with bcc Nb and ω-Zr. They leave out what the glass itself gained, where undoing the defect shows a gain. If the Nb held all the change, its formal valence would be the charge plus 4. An atom's spin or share is that in its Voronoi cell.", "charges_tried": ["+1", "0", "−1"], "site": "5 of 6", "place_angstrom": [3.2, 1.03, 2.34], "bonds_of_the_Zr_that_was_there_in_r2scan": "O at 2.01, O at 2.08, O at 2.09, O at 2.10, O at 2.12, O at 2.37 Å", "the_host_cells_atoms_by_number_of_bonds_in_r2scan": {"O": {"2": 2, "3": 42, "4": 27, "5": 1}, "Zr": {"5": 1, "6": 13, "7": 16, "8": 6}}, "structure_before_relaxing_made_from_the_r2scan_host": {"lattice_angstrom": [[11.204, 0.225, 0.148], [0.222, 10.818, -0.21], [0.147, -0.21, 11.094]], "positions_angstrom": {"O1": [10.89, 10.2, 6.5], "O2": [0.36, 4.47, 8.98], "O3": [2.7, 1.7, 4.26], "O4": [1.97, 10.28, 7.81], "O5": [10.08, 2.82, 10.54], "O6": [5.48, 2.83, 4.78], "O7": [5.04, 0.45, 3.21], "O8": [6.17, 8.89, 4.09], "O9": [1.92, 9.09, 10.5], "O10": [4.14, 3.15, 9.76], "O11": [0.84, 1.11, 2.37], "O12": [7.77, 1.85, 2.73], "O13": [2.63, 1.55, 0.39], "O14": [1.19, 3.8, 0.32], "O15": [4.67, 7.08, 9.78], "O16": [3.24, 2.9, 6.46], "O17": [1.28, 7.68, 4.29], "O18": [2.52, 5.21, 7.84], "O19": [7.47, 0.06, 6.06], "O20": [2.7, 5.44, 1.47], "O21": [10.28, 1.81, 4.56], "O22": [6.87, 7.38, 0.7], "O23": [0.3, 4.13, 6.04], "O24": [10.19, 2.56, 7.76], "O25": [10.8, 9.93, 1.43], "O26": [4.38, 7.54, 1.71], "O27": [7.12, 6.85, 3.22], "O28": [11.03, 7.25, 10.78], "O29": [4.79, 0.23, 5.97], "O30": [9.69, 4.94, 4.52], "O31": [9.7, 10.87, 9.05], "O32": [9.7, 5.46, 0.85], "O33": [10.07, 2.91, 2.05], "O34": [9.14, 7.84, 1.9], "O35": [2.51, 10.11, 5.38], "O36": [2.15, 5.13, 4.26], "O37": [9.0, 8.88, 10.55], "O38": [9.23, 0.97, 0.76], "O39": [6.36, 2.26, 7.9], "O40": [8.51, 8.19, 6.68], "O41": [6.8, 10.05, 9.03], "O42": [8.43, 10.26, 3.4], "O43": [9.81, 7.74, 4.38], "O44": [4.18, 0.34, 8.48], "O45": [7.2, 5.64, 5.64], "O46": [0.42, 6.78, 6.59], "O47": [3.89, 7.79, 4.62], "O48": [4.35, 9.53, 10.66], "O49": [1.83, 1.82, 8.64], "O50": [10.95, 10.18, 3.94], "O51": [1.6, 7.66, 1.62], "O52": [2.91, 10.03, 2.82], "O53": [8.48, 4.42, 7.31], "O54": [7.82, 2.66, 5.45], "O55": [4.72, 5.53, 3.45], "O56": [4.66, 5.13, 5.95], "O57": [5.74, 7.42, 6.9], "O58": [7.32, 7.23, 9.29], "O59": [0.99, 1.46, 6.32], "O60": [2.79, 7.69, 7.61], "O61": [0.53, 0.34, 10.2], "O62": [7.14, 1.96, 10.75], "O63": [0.31, 8.46, 8.47], "O64": [6.81, 9.99, 0.74], "O65": [9.6, 6.25, 8.82], "O66": [7.54, 4.67, 2.09], "O67": [2.15, 6.25, 10.26], "O68": [5.98, 4.94, 8.21], "O69": [3.77, 3.03, 2.38], "O70": [11.19, 6.23, 2.79], "O71": [7.97, 4.44, 10.28], "O72": [5.27, 4.54, 0.44], "Zr73": [6.42, 3.89, 6.37], "Zr74": [3.07, 7.94, 0.08], "Zr75": [6.74, 1.24, 4.27], "Zr76": [5.82, 5.89, 1.76], "Zr77": [6.13, 8.51, 10.31], "Zr78": [9.62, 4.12, 9.04], "Zr79": [8.42, 3.24, 0.89], "Zr80": [0.26, 2.06, 0.53], "Zr81": [7.96, 0.06, 10.62], "Zr82": [11.11, 0.8, 8.26], "Zr83": [11.08, 8.49, 2.81], "Zr84": [0.84, 6.49, 8.65], "Zr85": [8.92, 6.85, 10.73], "Zr86": [10.99, 9.47, 10.43], "Zr87": [6.07, 3.49, 9.68], "Zr88": [9.68, 0.8, 2.75], "Zr89": [4.27, 6.28, 7.85], "Zr90": [3.67, 3.69, 4.51], "Zr91": [6.09, 0.3, 7.6], "Zr92": [0.67, 5.75, 0.69], "Zr93": [7.34, 8.83, 2.36], "Zr94": [0.93, 0.61, 4.47], "Zr95": [1.55, 3.49, 7.53], "Zr96": [9.26, 9.5, 5.44], "Zr97": [7.84, 6.55, 7.5], "Zr98": [3.29, 3.73, 0.51], "Zr99": [2.96, 0.88, 6.88], "Zr100": [2.69, -0.08, 9.9], "Zr101": [9.7, 3.31, 5.79], "Zr102": [1.42, 8.63, 6.53], "Zr103": [9.01, 5.92, 2.86], "Zr104": [5.75, 6.85, 4.9], "Zr105": [2.85, 6.77, 3.14], "Zr106": [4.32, 9.78, 4.24], "Zr107": [0.25, 5.83, 4.84], "Nb108": [3.2, 1.03, 2.34]}}, "gap_in_hse06_ev": 5.26, "gap_in_r2scan_ev": 4.09, "levels": [{"charges": "+1/0", "above_valence_edge_in_hse06_ev": 3.75, "below_conduction_edge_in_hse06_ev": 1.51, "above_valence_edge_in_r2scan_ev": 3.05}, {"charges": "0/−1", "above_valence_edge_in_hse06_ev": 4.39, "below_conduction_edge_in_hse06_ev": 0.87, "above_valence_edge_in_r2scan_ev": 3.6}], "vertical_levels": [{"from_charge": "+1", "to_charge": "0", "above_valence_edge_in_hse06_ev": 4.83, "below_conduction_edge_in_hse06_ev": 0.43}, {"from_charge": "0", "to_charge": "+1", "above_valence_edge_in_hse06_ev": 2.57, "below_conduction_edge_in_hse06_ev": 2.69}, {"from_charge": "−1", "to_charge": "0", "above_valence_edge_in_hse06_ev": 3.22, "below_conduction_edge_in_hse06_ev": 2.04}], "u_by_charge_in_hse06_ev": {"0": 0.64}, "states_in_hse06": [{"charge": "+1", "unpaired_electrons": 0, "lowest_of_the_charges_tried_at_fermi_levels": "below 3.75 eV", "formation_energy_in_r2scan_ev": -0.08, "correction_included_in_hse06_ev": 0.07, "bonds_of_the_added_Nb": "O at 1.91, O at 1.96, O at 1.98, O at 1.99, O at 1.99, O at 2.18 Å", "unpaired_electrons_tried_in_either_method": [0], "starts": {"HSE06": 1, "r²SCAN": 7}, "largest_force_ev_per_angstrom": 0.023, "relaxed_positions_of_atoms_that_moved_over_0.15_angstrom": {"O7": [4.88, 0.57, 3.19], "O13": [2.72, 1.47, 0.55], "Nb108": [3.1, 1.11, 2.47]}}, {"charge": "0", "unpaired_electrons": 1, "carriers": "on or beside the defect", "lowest_of_the_charges_tried_at_fermi_levels": "above 3.75 eV and below 4.39 eV", "formation_energy_in_r2scan_ev": 2.98, "bonds_of_the_added_Nb": "O at 1.87, O at 2.04, O at 2.06, O at 2.10, O at 2.11, O at 2.33 Å", "atoms_with_most_spin": [{"atom": "Nb108", "spin": 0.74}], "unpaired_electrons_tried_in_either_method": [1], "starts": {"HSE06": 1, "r²SCAN": 9}, "largest_force_ev_per_angstrom": 0.023, "relaxed_positions_of_atoms_that_moved_over_0.15_angstrom": {"O52": [3.11, 10.02, 2.65], "O60": [2.94, 7.77, 7.44], "O69": [3.66, 2.96, 2.46], "Nb108": [2.96, 1.02, 2.45]}}, {"charge": "−1", "unpaired_electrons": 0, "carriers": "on or beside the defect", "lowest_of_the_charges_tried_at_fermi_levels": "above 4.39 eV", "formation_energy_in_r2scan_ev": 6.57, "correction_included_in_hse06_ev": 0.07, "bonds_of_the_added_Nb": "O at 1.85, O at 2.06, O at 2.07, O at 2.10, O at 2.17, O at 2.67 Å", "other_minima": [{"uncorrected_energy_over_this_in_hse06_ev": 0.11, "unpaired_electrons": 2}], "unpaired_electrons_tried_in_either_method": [0, 2], "starts": {"HSE06": 2, "r²SCAN": 11}, "largest_force_ev_per_angstrom": 0.018, "relaxed_positions_of_atoms_that_moved_over_0.15_angstrom": {"O3": [2.81, 1.63, 4.47], "O7": [5.24, 0.43, 3.38], "O13": [2.48, 1.52, 0.43], "O26": [4.38, 7.43, 1.61], "O48": [4.35, 9.49, 10.51], "O52": [3.26, 9.97, 2.52], "O60": [2.92, 7.75, 7.44], "O69": [3.55, 2.93, 2.5], "O72": [5.26, 4.42, 0.54], "Zr98": [3.26, 3.62, 0.61], "Nb108": [2.78, 0.98, 2.51]}}]}